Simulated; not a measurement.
{"formula": "K2ZnGeTe4", "space_group": "I-42m", "property": "spin–orbit splittings at the band edges", "method": {"name": "r²SCAN with spin–orbit coupling", "program": "dft", "known_error": "In our tests on 11 semiconductors with no atom heavier than tellurium, r²SCAN's split-off energies were typically 5% under the measured ones (in Carrier and Wei, arXiv:cond-mat/0403409), while its gaps are usually too narrow, and its spin splittings have had only one test against measurement (Sakano et al., arXiv:1205.3005)."}, "notes": ["The bands, and so the gap, were made self-consistent with spin–orbit coupling, with no atom moved.", "Coordinates of k are in the reciprocal axes of the conventional cell.", "The remaining notes are on the crystal's structure and ground state.", "Without spin–orbit coupling, a narrow gap in r²SCAN+rVV10 of a compound of Sb, Te, Hg or Tl can be too wide as well as too narrow.", "With spin–orbit coupling a gap in r²SCAN+rVV10 is usually too narrow, so it needn't be nearer the real one than the gap without."], "caution": "Some of these results are doubtful; see the notes after them.", "structure": {"cell": {"a": 8.5, "c": 6.942}, "sites": [["K", "4c", 0, 0.5, 0], ["Zn", "2a", 0, 0, 0], ["Ge", "2b", 0, 0, 0.5], ["Te", "8i", 0.1665, 0.1665, 0.2586]], "relaxed_in": "r²SCAN+rVV10", "starting_structure": "a calculated one, made by putting other elements into a structure from the Materials Project or the Crystallography Open Database and relaxing it with the learned potential PET-OMat"}, "values": {"r²SCAN_gap_without_the_coupling_eV": 0.6, "r²SCAN_gap_with_the_coupling_eV": 0.48, "valence_top_at": "Γ", "conduction_bottom_at": "near k = (0.99, 0.01, 0)", "valence_spin_splitting_meV": 0, "valence_spin_splitting_coefficient_α_eV_Å": "under 0.05", "conduction_spin_splitting_meV": 3, "conduction_spin_splitting_coefficient_α_eV_Å": 0.15}, "ground_state": {"method": "r²SCAN+rVV10", "program": "dft", "energy_above_hull_meV_per_atom": 0, "magnetic_order": "none"}, "notes_on_the_results": {"notes": ["r²SCAN's gap with the coupling, 0.48 eV, is well under HSE06's with spin–orbit coupling, 0.87, which can make the spin splittings many times too large.", "Without the coupling, neither edge is a threefold level that lies clear of the other bands, so no split-off energy is given.", "Spins at the valence edge: the band's two branches lie within 1 meV of each other. Near Γ they have no splitting that is linear in k, or one with a coefficient under 0.05 eV Å. The fit gives about 0.040, which is too small to be resolved here.", "Spins at the conduction edge: the band's two branches lie 3.4 meV apart. The edge lies 0.011 Å⁻¹ from the zone-boundary point k = (1, 0, 0), where time reversal makes them meet, and under 1 meV lower than the band there. Near that point they part by 2αk, with a linear coefficient α of 0.15 eV Å across [0 0 1] and next to nothing along it. The spins turn the opposite way to k as k goes round the point, in Dresselhaus's pattern. Their component along any one axis makes up at most 50% of their squared length, with each direction of k weighted by its splitting squared. Rashba's pattern makes up 0% of the spins' squared length, with the same weights."]}, "run_times": {"this_property": ["r²SCAN single point, 2 runs (8 atoms): 9 s (45 k-points) and 14 s (144 k-points) on 4 vCPUs (Intel Xeon 6975P-C).", "r²SCAN single point with band energies (8 atoms, 5×5×5 k-mesh, bands at 60 k-points): 4 s on one H100 GPU.", "r²SCAN single point with band energies (8 atoms, 5×5×5 k-mesh, bands at 11 k-points): 19 s on 4 vCPUs (Intel Xeon Platinum 8488C).", "r²SCAN+SOC single point with band energies (8 atoms, 4×4×4 k-mesh, with a search for the band edges over many further k-points): 38 s on 16 vCPUs (Intel Xeon).", "Together these used 13 vCPU-minutes and 4 s of an H100."]}}